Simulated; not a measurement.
{"formula": "KFeRhSe3", "space_group": "P-1", "property": "Bader charges", "method": {"name": "r²SCAN, with Bader's analysis of the density", "program": "our DFT code", "known_error": "In our tests on over 100 crystals, our DFT code's and VASP's mean charges of an element differed by 0.01 e in the median, and by about 0.3 e at most, in perchlorates, where our DFT code's match a calculation with all the electrons."}, "notes": ["Sites are numbered by element in the order of the structure's list, and are given only where an element's atoms differ by 0.05 e or more.", "A Bader charge is not an oxidation state: in a salt it's usually smaller, and in an alloy it also counts how the atoms share the space.", "Our own script averages the atoms' charges, and gives any maximum of the density on a bond between two like atoms of a non-metal or metalloid to those atoms.", "The remaining notes are on the crystal's structure and ground state.", "A non-collinear magnetic order, of which none was calculated, may be lower.", "r²SCAN's large moments can open a gap in a chalcogenide or pnictide of Fe, Co or Ni that is really a metal, as FeSe is, though a real gap may also be over twice as wide.", "r²SCAN can choose the wrong magnetic order, or give one to a crystal that really has none."], "caution": "The crystal's structure or ground state is in some doubt; see the notes after the results.", "structure": {"cell": {"a": 3.821, "b": 8.394, "c": 9.502, "alpha": 112.98, "beta": 91.46, "gamma": 90.77}, "sites": [["K", "2i", 0.245, 0.2767, 0.2545], ["Fe", "2i", 0.2835, 0.4135, 0.9029], ["Rh", "2i", 0.2348, 0.8289, 0.3473], ["Se", "2i", 0.2207, 0.7354, 0.0507], ["Se", "2i", 0.2567, 0.9686, 0.6299], ["Se", "2i", 0.2669, 0.3702, 0.6389]], "relaxed_in": "r²SCAN", "starting_structure": "a calculated one from the Alexandria database"}, "values": {"mean_charges_e": {"K": 0.82, "Fe": 0.79, "Rh": 0.34, "Se": -0.65}, "charges_of_unlike_sites_e": {"Se1": -0.83, "Se2": -0.39, "Se3": -0.73}, "mean_basin_volumes_Å3": {"K": 21.8, "Fe": 12.5, "Rh": 15.7, "Se": 29.9}}, "ground_state": {"method": "r²SCAN", "program": "our DFT code", "energy_above_hull_meV_per_atom": 17, "magnetic_order": "antiferromagnetic"}, "notes_on_the_results": {"notes": ["The remaining notes are on the crystal's structure and ground state.", "The crystal's relaxation began in space group P2_1/m with 12 atoms in the primitive cell, and didn't keep that symmetry.", "Against the structure on which the magnetic orders were first compared, the lowest one's relaxation strains the crystal by up to 2.0% and shifts atoms by up to 0.14 Å."]}, "run_times": {"this_property": ["Our DFT code, r²SCAN single point with Bader charges (24 atoms, 72 k-points, spin-polarised): 1.8 min on 16 vCPUs (Intel Xeon)."]}}